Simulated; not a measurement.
{"material": "amorphous Ga₀.₉Zr₀.₁O₁.₅₅ on monolayer WS₂", "family": "amorphous insulators on monolayer channels", "design": {"channel": "WS2", "host": "Ga", "guest": "Zr", "share": 0.1, "nitrogen": 0}, "what": "one periodic stack of amorphous Ga₀.₉Zr₀.₁O₁.₅₅ and monolayer WS₂, with two interfaces", "formula": "Ga46W12Zr5H8O83S24", "method": "A stack is periodic, with one perfect trigonal prismatic sheet of 12 formula units between the two faces of a film of the insulator. The film was melted and quenched alone by the learned potential PET-MAD, with every mass set to 25 u, and four hydrogens on each face, which extra anions balance (two H₂O in an oxide). Restraints kept it within 21 Å, the anions apart, and each hydrogen on an anion near its face. That potential, with D3's dispersion, laid the sheet on the film and set the stack's height. Then r²SCAN+rVV10 relaxed its atoms for up to about eight steps at Γ, and r²SCAN at one other k-point lined up the sheet and the film's middle by the potentials at their atoms. The insulator's edges are medians over 6 cells of the glass alone, which PET-MAD quenched and r²SCAN relaxed. They are from PBE0 with 1/ε∞ of exact exchange, in one snapshot of PET-MAD's zero-point and 300 K vibrations. The sheet is cut from the 2H crystal, as r²SCAN+rVV10 relaxes that. Its edges are the free sheet's in HSE06, each moved as spin–orbit coupling moves r²SCAN's. The code is our DFT code, but for the crystal, the spin–orbit shifts and the glass's ε∞, which are VASP's.", "check_against_measurements": {"summary": "This method failed its check, against 20 barriers for holes by photoemission on MoS₂ and WS₂ of one or more layers. A change of insulator was 1.31 eV off (root mean square), where 0.5 was allowed and predicting no change gives 1.28. The values were 1.0 eV off, and the worst, one each of TiO₂ and ZnO, 2.5 eV. Three changes of channel on silica were 0.95 eV off, against 0.57. Six conduction edges by internal photoemission were from 0.4 eV too low to 1.4 eV too high. These figures are from before hydrogen was tethered to the anions in the melt. The channel's gap, which the barrier for electrons subtracts, is unchecked, as are the density, the permittivity and the bonds.", "properties": {}}, "caveats": ["The barriers rest on the dipoles of the film's faces, which the potential and the assumed amount of hydrogen set, and the standard errors leave that out. The potential feels no long-range field, and nothing keeps a film unpolarised. So a stack's barriers are for the film's middle, between faces whose own can differ by 2 eV. An insulator that is grown on a sheet may meet it quite differently, and its screening of the sheet's gap isn't included.", "A stack has a gap if r²SCAN gives it over 0.3 eV at its one k-point. The others are averaged in, and the mean is unsound if they are the majority.", "By our own rule, a cell is partly crystallised if its cations' strongest Bragg peak is over half a perfect crystal's. Glassy ones have 0.15 to 0.4 of it, and some lie between.", "The hybrid's gaps of these glasses can miss those of real films by about 2 eV either way. Silica's is 9.9 eV against a measured 8.9 (Afanas'ev and Stesmans, 2000).", "The quick quench leaves defects in some films, such as molecules of water, or silicon with under four anions."], "this_stack": {"electron_barrier_ev": -0.02, "hole_barrier_ev": 2.858, "r2scan_gap_at_one_k_point_ev": 1.983}, "mean_of_all_stacks": {"electron_barrier_ev": -0.029, "hole_barrier_ev": 2.863, "percent_with_a_gap": 100.0}, "partly_crystallised": false, "strongest_bragg_peak_of_the_cations": 0.192, "closest_pair_across_without_hydrogen": {"atoms": "S–O", "angstrom": 2.96}, "hydrogens_on_no_anion": 0, "oxygens_with_two_or_more_hydrogens": 0, "quench_ps": 15.3, "structure_from_learned_potential": {"lattice_angstrom": [[10.97, 0.0, 0.0], [-5.485, 9.5, 0.0], [0.0, 0.0, 26.349]], "sites_fractional": [["W", 0.1461, 0.6796, 0.0575], ["S", 0.8124, 0.3467, 0.9992], ["S", 0.8127, 0.3467, 0.117], ["W", 0.313, 0.0127, 0.0573], ["S", 0.9794, 0.6782, 0.998], ["S", 0.9795, 0.6796, 0.1165], ["W", 0.1468, 0.1794, 0.058], ["S", 0.8126, 0.8464, 0.9981], ["S", 0.8131, 0.8463, 0.1168], ["W", 0.3133, 0.5124, 0.0578], ["S", 0.9802, 0.1802, 0.9992], ["S", 0.9793, 0.1796, 0.1171], ["W", 0.4798, 0.8462, 0.0573], ["S", 0.1463, 0.5122, 0.9986], ["S", 0.1459, 0.5129, 0.1165], ["W", 0.479, 0.3459, 0.0578], ["S", 0.146, 0.0134, 0.9981], ["S", 0.1459, 0.0117, 0.1167], ["W", 0.6463, 0.6798, 0.0576], ["S", 0.3124, 0.3458, 0.9987], ["S", 0.3128, 0.3464, 0.1173], ["W", 0.813, 0.0122, 0.0577], ["S", 0.4791, 0.679, 0.9983], ["S", 0.4796, 0.6804, 0.1168], ["W", 0.6462, 0.1801, 0.0577], ["S", 0.313, 0.8456, 0.9981], ["S", 0.3131, 0.8462, 0.1164], ["W", 0.8125, 0.513, 0.0577], ["S", 0.4801, 0.1801, 0.9983], ["S", 0.4793, 0.1791, 0.1168], ["W", 0.979, 0.8455, 0.0572], ["S", 0.6459, 0.5124, 0.9984], ["S", 0.6463, 0.5133, 0.117], ["W", 0.9791, 0.3463, 0.0579], ["S", 0.6474, 0.0138, 0.9983], ["S", 0.6462, 0.0134, 0.1163], ["O", 0.6115, 0.104, 0.8173], ["Ga", 0.1895, 0.5995, 0.629], ["Ga", 0.8546, 0.3701, 0.4564], ["Ga", 0.9177, 0.3788, 0.6785], ["O", 0.627, 0.5561, 0.5043], ["O", 0.9583, 0.4251, 0.7479], ["O", 0.4048, 0.3482, 0.4233], ["Ga", 0.8974, 0.4828, 0.5617], ["O", 0.0291, 0.0644, 0.6245], ["O", 0.4612, 0.969, 0.3995], ["Ga", 0.0607, 0.6563, 0.4796], ["O", 0.0099, 0.455, 0.6163], ["O", 0.9723, 0.2692, 0.3289], ["Ga", 0.1737, 0.8691, 0.7558], ["O", 0.4681, 0.0925, 0.5081], ["Ga", 0.2952, 0.9008, 0.6515], ["Ga", 0.3867, 0.1166, 0.5633], ["Ga", 0.3821, 0.3446, 0.3508], ["O", 0.3724, 0.4893, 0.3099], ["O", 0.242, 0.3814, 0.8782], ["Ga", 0.282, 0.1927, 0.4605], ["O", 0.3126, 0.8212, 0.7585], ["Ga", 0.6792, 0.4079, 0.3683], ["Ga", 0.6752, 0.8466, 0.5054], ["Ga", 0.4562, 0.6738, 0.331], ["O", 0.4387, 0.2841, 0.8199], ["O", 0.1791, 0.2472, 0.7774], ["O", 0.1322, 0.9546, 0.8065], ["Ga", 0.6179, 0.5128, 0.7566], ["O", 0.1369, 0.5467, 0.3073], ["O", 0.7481, 0.6834, 0.7273], ["O", 0.8186, 0.3073, 0.5289], ["O", 0.1541, 0.389, 0.2346], ["O", 0.3304, 0.5961, 0.6761], ["O", 0.7394, 0.2435, 0.654], ["Zr", 0.9969, 0.1648, 0.3909], ["O", 0.5291, 0.804, 0.7581], ["Ga", 0.4023, 0.4485, 0.6784], ["O", 0.885, 0.3592, 0.235], ["O", 0.2405, 0.9487, 0.5912], ["O", 0.0122, 0.5381, 0.4201], ["O", 0.49, 0.7268, 0.4955], ["O", 0.2595, 0.7771, 0.4802], ["O", 0.4457, 0.5114, 0.7444], ["O", 0.3036, 0.4709, 0.4921], ["Ga", 0.7603, 0.8603, 0.3847], ["Ga", 0.7897, 0.6357, 0.4593], ["O", 0.5216, 0.3167, 0.3302], ["O", 0.7125, 0.0531, 0.7297], ["O", 0.8022, 0.952, 0.8087], ["Ga", 0.0925, 0.1139, 0.5572], ["O", 0.1164, 0.1897, 0.4534], ["O", 0.6966, 0.9637, 0.2283], ["Ga", 0.5044, 0.7167, 0.6233], ["Ga", 0.3048, 0.6485, 0.5145], ["O", 0.9081, 0.7825, 0.6338], ["Ga", 0.6736, 0.0523, 0.6575], ["O", 0.5426, 0.3827, 0.6957], ["O", 0.7196, 0.7726, 0.4469], ["Ga", 0.8334, 0.2964, 0.2988], ["O", 0.9642, 0.557, 0.8509], ["O", 0.2478, 0.0223, 0.4321], ["Ga", 0.0449, 0.8316, 0.5818], ["O", 0.1873, 0.2524, 0.3469], ["O", 0.2751, 0.1832, 0.5328], ["O", 0.8274, 0.4932, 0.6813], ["O", 0.9976, 0.7081, 0.7495], ["O", 0.714, 0.4291, 0.7861], ["Ga", 0.0794, 0.8891, 0.4007], ["O", 0.2364, 0.5183, 0.7878], ["O", 0.3461, 0.6925, 0.5856], ["O", 0.4912, 0.1356, 0.7382], ["O", 0.9593, 0.9518, 0.378], ["O", 0.4768, 0.938, 0.6673], ["O", 0.9658, 0.9238, 0.5463], ["O", 0.7515, 0.0284, 0.4963], ["O", 0.7253, 0.4722, 0.5895], ["O", 0.6651, 0.8427, 0.6622], ["O", 0.0284, 0.6765, 0.5535], ["Ga", 0.8349, 0.157, 0.5453], ["O", 0.6684, 0.124, 0.3162], ["Zr", 0.0302, 0.0541, 0.8028], ["O", 0.683, 0.5547, 0.4016], ["O", 0.1061, 0.5191, 0.513], ["O", 0.775, 0.0369, 0.3915], ["O", 0.6544, 0.8075, 0.3254], ["O", 0.9587, 0.2318, 0.8147], ["Zr", 0.3551, 0.407, 0.8174], ["Ga", 0.6416, 0.5747, 0.5721], ["O", 0.7782, 0.048, 0.6035], ["O", 0.4287, 0.8199, 0.3051], ["Ga", 0.3882, 0.1788, 0.691], ["O", 0.9617, 0.2867, 0.4417], ["Zr", 0.7285, 0.8558, 0.7388], ["Ga", 0.7721, 0.1068, 0.8009], ["Ga", 0.6481, 0.1007, 0.3885], ["Ga", 0.3463, 0.663, 0.7454], ["O", 0.5, 0.5423, 0.6194], ["Ga", 0.3691, 0.9605, 0.4612], ["Ga", 0.3368, 0.9013, 0.3409], ["O", 0.6996, 0.2772, 0.4126], ["Ga", 0.5019, 0.9682, 0.7459], ["O", 0.9833, 0.7677, 0.4523], ["O", 0.1511, 0.7234, 0.6605], ["Ga", 0.6247, 0.9455, 0.2902], ["O", 0.8488, 0.5187, 0.4897], ["Ga", 0.0629, 0.5043, 0.2378], ["O", 0.432, 0.6407, 0.397], ["Ga", 0.8987, 0.6794, 0.6893], ["O", 0.8455, 0.4578, 0.3314], ["O", 0.2348, 0.9899, 0.6982], ["O", 0.9554, 0.0041, 0.7275], ["Ga", 0.657, 0.3576, 0.6471], ["Zr", 0.4857, 0.558, 0.4509], ["Ga", 0.1684, 0.3873, 0.3069], ["Ga", 0.5678, 0.2403, 0.7973], ["O", 0.6811, 0.7695, 0.571], ["Ga", 0.9116, 0.535, 0.7849], ["Ga", 0.0773, 0.1545, 0.6843], ["Ga", 0.0803, 0.3583, 0.7632], ["Ga", 0.11, 0.3544, 0.4895], ["O", 0.4728, 0.1961, 0.6245], ["Ga", 0.84, 0.9092, 0.6103], ["O", 0.0363, 0.2948, 0.6956], ["O", 0.9358, 0.3312, 0.9107], ["Ga", 0.0353, 0.5843, 0.3547], ["O", 0.2727, 0.2579, 0.6761], ["O", 0.0326, 0.2382, 0.546], ["O", 0.0245, 0.0975, 0.8835], ["Ga", 0.0534, 0.2844, 0.8826], ["O", 0.5784, 0.5763, 0.8231], ["O", 0.1411, 0.675, 0.2096], ["O", 0.3313, 0.0384, 0.3067], ["O", 0.1432, 0.7878, 0.3594], ["H", 0.4162, 0.13, 0.311], ["H", 0.7016, 0.0426, 0.2103], ["H", 0.0837, 0.3003, 0.2203], ["H", 0.2178, 0.7401, 0.2309], ["H", 0.6345, 0.5724, 0.8505], ["H", 0.0555, 0.6383, 0.8563], ["H", 0.9406, 0.4099, 0.8914], ["H", 0.0765, 0.0801, 0.9093]]}, "structure_after_r2scan": {"lattice_angstrom": [[10.97, 0.0, 0.0], [-5.485, 9.5, 0.0], [0.0, 0.0, 26.349]], "sites_fractional": [["W", 0.1112, 0.6778, 0.0595], ["S", 0.778, 0.3448, 0.9996], ["S", 0.7771, 0.3439, 0.1188], ["W", 0.2784, 0.0109, 0.059], ["S", 0.9447, 0.6774, 0.9997], ["S", 0.9443, 0.6772, 0.1189], ["W", 0.1116, 0.1775, 0.0599], ["S", 0.7776, 0.8438, 0.9998], ["S", 0.7779, 0.8438, 0.1191], ["W", 0.2779, 0.5105, 0.0597], ["S", 0.9452, 0.1772, 0.0005], ["S", 0.9443, 0.1775, 0.1193], ["W", 0.4442, 0.8439, 0.0591], ["S", 0.1115, 0.5109, 0.0001], ["S", 0.1099, 0.5098, 0.1187], ["W", 0.4445, 0.344, 0.0594], ["S", 0.1109, 0.011, 0.9999], ["S", 0.1115, 0.0101, 0.1189], ["W", 0.6111, 0.6776, 0.0595], ["S", 0.2775, 0.3439, 0.0002], ["S", 0.2787, 0.3441, 0.1193], ["W", 0.7779, 0.0102, 0.0595], ["S", 0.444, 0.6767, 0.9999], ["S", 0.4445, 0.678, 0.1192], ["W", 0.6113, 0.1782, 0.0589], ["S", 0.2776, 0.8437, 0.9995], ["S", 0.2783, 0.8448, 0.1186], ["W", 0.7778, 0.5107, 0.0593], ["S", 0.4446, 0.178, 0.9994], ["S", 0.4448, 0.1773, 0.1187], ["W", 0.9439, 0.8436, 0.0594], ["S", 0.611, 0.5109, 0.9998], ["S", 0.6113, 0.5108, 0.1189], ["W", 0.9437, 0.3438, 0.0592], ["S", 0.6117, 0.0108, 0.9996], ["S", 0.6107, 0.0115, 0.1183], ["O", 0.615, 0.0988, 0.8134], ["Ga", 0.1854, 0.6012, 0.6243], ["Ga", 0.8656, 0.3703, 0.4563], ["Ga", 0.9233, 0.3764, 0.6783], ["O", 0.6358, 0.5538, 0.5043], ["O", 0.9587, 0.4183, 0.7484], ["O", 0.4178, 0.35, 0.4229], ["Ga", 0.8957, 0.4816, 0.5611], ["O", 0.0387, 0.0673, 0.6233], ["O", 0.4728, 0.9685, 0.3995], ["Ga", 0.0719, 0.6551, 0.4801], ["O", 0.0099, 0.4513, 0.6151], ["O", 0.983, 0.2674, 0.3289], ["Ga", 0.1817, 0.8704, 0.7553], ["O", 0.4799, 0.0908, 0.508], ["Ga", 0.3031, 0.8992, 0.651], ["Ga", 0.3976, 0.1156, 0.5626], ["Ga", 0.394, 0.3461, 0.3506], ["O", 0.3842, 0.49, 0.3104], ["O", 0.2431, 0.3789, 0.8753], ["Ga", 0.2956, 0.195, 0.4602], ["O", 0.3224, 0.8246, 0.7582], ["Ga", 0.6901, 0.4069, 0.3684], ["Ga", 0.6899, 0.8493, 0.5049], ["Ga", 0.4682, 0.6747, 0.3306], ["O", 0.4426, 0.2821, 0.8155], ["O", 0.1848, 0.2473, 0.7755], ["O", 0.1391, 0.9564, 0.8052], ["Ga", 0.6249, 0.5139, 0.7559], ["O", 0.1483, 0.547, 0.3085], ["O", 0.7581, 0.6833, 0.7267], ["O", 0.8278, 0.3073, 0.5288], ["O", 0.1682, 0.398, 0.235], ["O", 0.334, 0.6025, 0.6762], ["O", 0.7449, 0.2423, 0.6536], ["Zr", 0.0083, 0.1637, 0.3908], ["O", 0.5382, 0.8039, 0.757], ["Ga", 0.4129, 0.4482, 0.6768], ["O", 0.895, 0.3583, 0.2356], ["O", 0.252, 0.9481, 0.5906], ["O", 0.0225, 0.5381, 0.4206], ["O", 0.5037, 0.7273, 0.4965], ["O", 0.2707, 0.7774, 0.4799], ["O", 0.4521, 0.5118, 0.7428], ["O", 0.3162, 0.4713, 0.4914], ["Ga", 0.7715, 0.8593, 0.3841], ["Ga", 0.8002, 0.6364, 0.4595], ["O", 0.533, 0.3167, 0.3302], ["O", 0.7204, 0.0528, 0.728], ["O", 0.8089, 0.9517, 0.8071], ["Ga", 0.1066, 0.1165, 0.5561], ["O", 0.1288, 0.1895, 0.4533], ["O", 0.7074, 0.9665, 0.2284], ["Ga", 0.4934, 0.7209, 0.6314], ["Ga", 0.3177, 0.6494, 0.5137], ["O", 0.9222, 0.7868, 0.6338], ["Ga", 0.6807, 0.0517, 0.6561], ["O", 0.5503, 0.3838, 0.6945], ["O", 0.7309, 0.7726, 0.4465], ["Ga", 0.8441, 0.295, 0.2991], ["O", 0.9674, 0.5561, 0.8504], ["O", 0.2594, 0.0227, 0.4327], ["Ga", 0.0562, 0.832, 0.5811], ["O", 0.1993, 0.2535, 0.3473], ["O", 0.2907, 0.1875, 0.5326], ["O", 0.8355, 0.493, 0.681], ["O", 0.0079, 0.7068, 0.7491], ["O", 0.7194, 0.4283, 0.7851], ["Ga", 0.0908, 0.8894, 0.4016], ["O", 0.2427, 0.5197, 0.7869], ["O", 0.3483, 0.694, 0.585], ["O", 0.502, 0.1354, 0.7348], ["O", 0.9711, 0.9513, 0.3783], ["O", 0.4832, 0.9262, 0.6637], ["O", 0.9874, 0.928, 0.544], ["O", 0.7621, 0.031, 0.4961], ["O", 0.7286, 0.4745, 0.5897], ["O", 0.6733, 0.8406, 0.6609], ["O", 0.0388, 0.6733, 0.5549], ["Ga", 0.8477, 0.1592, 0.5452], ["O", 0.6787, 0.1242, 0.3169], ["Zr", 0.0369, 0.0558, 0.8025], ["O", 0.6957, 0.5552, 0.4014], ["O", 0.1199, 0.5201, 0.5123], ["O", 0.7862, 0.0358, 0.3916], ["O", 0.6663, 0.8089, 0.3249], ["O", 0.9652, 0.2306, 0.8136], ["Zr", 0.3606, 0.4072, 0.8161], ["Ga", 0.6483, 0.5823, 0.5722], ["O", 0.7894, 0.0495, 0.6033], ["O", 0.4399, 0.8209, 0.3055], ["Ga", 0.3954, 0.1783, 0.6894], ["O", 0.9731, 0.2869, 0.4413], ["Zr", 0.7385, 0.8557, 0.7371], ["Ga", 0.7802, 0.1066, 0.7992], ["Ga", 0.6603, 0.1005, 0.3889], ["Ga", 0.3532, 0.6654, 0.7453], ["O", 0.5073, 0.5544, 0.6196], ["Ga", 0.3807, 0.9603, 0.4607], ["Ga", 0.3472, 0.9011, 0.3411], ["O", 0.7095, 0.2765, 0.413], ["Ga", 0.5134, 0.9699, 0.7476], ["O", 0.9945, 0.7667, 0.4527], ["O", 0.1527, 0.7237, 0.6598], ["Ga", 0.6357, 0.9464, 0.2902], ["O", 0.8582, 0.5188, 0.49], ["Ga", 0.0709, 0.5071, 0.2387], ["O", 0.4463, 0.6438, 0.3969], ["Ga", 0.9115, 0.68, 0.6882], ["O", 0.8567, 0.4568, 0.3321], ["O", 0.2436, 0.9895, 0.6974], ["O", 0.9627, 0.0067, 0.7265], ["Ga", 0.6651, 0.3583, 0.6468], ["Zr", 0.4986, 0.5592, 0.4508], ["Ga", 0.1793, 0.388, 0.3072], ["Ga", 0.5737, 0.2397, 0.7945], ["O", 0.7105, 0.7759, 0.5672], ["Ga", 0.917, 0.5339, 0.7842], ["Ga", 0.0857, 0.1568, 0.6833], ["Ga", 0.0872, 0.3588, 0.7624], ["Ga", 0.1226, 0.3557, 0.4886], ["O", 0.482, 0.1949, 0.6241], ["Ga", 0.8517, 0.9104, 0.6094], ["O", 0.0464, 0.2983, 0.6943], ["O", 0.9324, 0.3263, 0.9088], ["Ga", 0.0457, 0.5845, 0.3551], ["O", 0.2811, 0.2584, 0.6746], ["O", 0.0451, 0.2399, 0.5452], ["O", 0.0289, 0.0983, 0.8828], ["Ga", 0.0549, 0.2839, 0.8827], ["O", 0.5842, 0.5755, 0.8223], ["O", 0.1293, 0.6788, 0.2143], ["O", 0.3428, 0.0387, 0.3071], ["O", 0.1545, 0.7883, 0.3602], ["H", 0.4285, 0.13, 0.3106], ["H", 0.7119, 0.0449, 0.2102], ["H", 0.107, 0.3113, 0.2173], ["H", 0.2179, 0.7466, 0.2293], ["H", 0.6403, 0.573, 0.85], ["H", 0.0581, 0.6364, 0.8575], ["H", 0.9415, 0.4089, 0.891], ["H", 0.0716, 0.0743, 0.9102]]}, "definitions": "The barrier for holes is the channel's valence edge less the insulator's, and that for electrons is the insulator's conduction edge less the channel's. By our own rule, the glass's valence edge passes over one filled level for every 20 anions, which in oxides usually puts it 0.2 to 0.7 eV under the highest, and with nitrogen can put it further. Its conduction edge passes over up to as many empty levels that are spread over fewer than ten atoms.", "run_times": ["r²SCAN and HSE06 on the channel in our DFT code, 2 runs (3 to 12 atoms): 22 to 28 s each on 16 vCPUs (AMD EPYC, Intel Xeon).", "melt, quench and vibrations of the glass with PET-MAD, 6 runs (120 atoms): 2,066 to 2,532 s each on 4 vCPUs (AMD EPYC).", "r²SCAN relaxation of the glass in our DFT code, 6 runs (120 atoms): 149 to 357 s each on 16 vCPUs (AMD EPYC, Intel Xeon).", "levels of the glass in our DFT code, once with HSE06 and twice with dielectric-dependent PBE0, 6 runs (120 atoms): 392 to 522 s each on 16 vCPUs (AMD EPYC).", "melt and quench of the film with PET-MAD, 16 runs (142 atoms): 2,165 to 2,818 s each on 4 vCPUs (AMD EPYC).", "relaxation of the sheet on the film with PET-MAD and D3, 16 runs (178 atoms): 409 to 990 s each on 4 vCPUs (AMD EPYC).", "r²SCAN+rVV10 relaxation of the stack in our DFT code, 16 runs (178 atoms): 64 to 151 s each on 16 vCPUs (AMD EPYC, Intel Xeon)."]}